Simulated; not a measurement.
{"formula": "CdTe", "space_group": "F-43m", "property": "an insulator's quasiparticle gap, with spin–orbit coupling", "method": {"name": "G₀W₀ with spin–orbit coupling, starting from the crystal as relaxed in r²SCAN+rVV10", "program": "dft", "run_in": "G₀W₀ with spin–orbit coupling", "as_run": ["G₀W₀ from r²SCAN, by the DFT code, on the structure that r²SCAN+rVV10 relaxed in the DFT code, with the screening's full dependence on frequency and without phonons. Each band edge is then moved as spin–orbit coupling moves it in r²SCAN."], "by_quantity": ["band gap, least direct gap: G₀W₀ from r²SCAN, plus r²SCAN's shift by spin–orbit coupling"], "in_general": "One step of many-body perturbation theory corrects the band edges, usually r²SCAN's. With elements beyond Ni, each then moves as spin–orbit coupling moves it in r²SCAN. Excitons and phonons are left out. On 23 heavy-atom crystals it missed measured gaps by 0.2 eV on average and 0.9 at worst, mostly too wide. Beyond those, CsF's was 0.8 too narrow. Copper's filled d levels make gaps about 1 eV too narrow, probably partly because our basis is incomplete. The DFT code calculates the quasiparticle levels, and r²SCAN's with and without the coupling. Our own scripts extrapolate the first in plane waves and k-points, interpolate them onto the crystal's denser bands, and add the coupling's effect.", "caveats": ["No parameter was fitted to measurement, but r²SCAN is G₀W₀'s usual start here because it came nearest to measured gaps in tests, which may have included this crystal."]}, "notes": ["G₀W₀ from r²SCAN, by the DFT code, on the structure that r²SCAN+rVV10 relaxed in the DFT code, with the screening's full dependence on frequency and without phonons. Each band edge is then moved as spin–orbit coupling moves it in r²SCAN."], "structure": {"cell": {"a": 6.52}, "sites": [["Cd", "4a", 0, 0, 0], ["Te", "4c", 0.25, 0.25, 0.25]], "relaxed_in": "r²SCAN+rVV10", "starting_structure": "a measured one from the Crystallography Open Database"}, "values": {"band_gap_by_G₀W₀_plus_r²SCAN's_shift_by_spin–orbit_coupling_in_eV": 1.54, "least_direct_gap_by_G₀W₀_plus_r²SCAN's_shift_by_spin–orbit_coupling_in_eV": 1.54, "excess_of_the_least_direct_gap_over_the_band_gap_by_G₀W₀_plus_r²SCAN's_shift_by_spin–orbit_coupling_in_eV": 0}, "notes_on_the_results": {"notes": ["Band gap in G₀W₀, with spin–orbit coupling: 1.54 eV, direct, at Γ. Without the coupling the band gap is 1.80 eV. The steps and the error that follow are of that gap.", "In r²SCAN without rVV10, G₀W₀'s two edge states lie 1.22 eV apart. With bare exact exchange in place of r²SCAN's exchange and correlation they would lie 6.6 eV apart, so screening takes back 4.8 eV. The quasiparticles' weights Z are 0.77 at the top and 0.79 at the bottom.", "Convergence: 125 k-points, with the screening and the empty bands cut off at 100 eV, give an unconverged 1.67 eV. Extrapolating the mesh, from 64 and 125 points, changes that by +0.07 eV. Extrapolating the basis, by runs with harder PAW files and cutoffs of up to 600 eV on a coarser mesh, changes it by +0.07 eV. The numerical error is about ±0.08 eV, mostly from the k-mesh."], "on_the_method": {"caveats": ["The numerical error is about ±0.08 eV, mostly from the k-mesh."], "uncertainty_of_the_calculation": {"band gap": "0.08 eV"}}}, "run_times": {"this_calculation": ["G₀W₀@r²SCAN quasiparticle energies with their ground state, 5 runs (2 atoms): from 3 s (2×2×2 k-mesh, 175 bands, 100 eV screening cutoff) to 2.6 min (2×2×2 k-mesh, 1,277 bands, 400 eV screening cutoff) on 4 vCPUs (Intel Xeon), summing to 4.0 min.", "G₀W₀@r²SCAN quasiparticle energies with their ground state (2 atoms, 2×2×2 k-mesh, 2,331 bands, 600 eV screening cutoff): 3.6 min on 16 vCPUs (Intel Xeon).", "r²SCAN+rVV10 single point with band energies, 2 runs (2 atoms, 5×5×5 k-mesh): 2 s (bands at 13 k-points) and 2 s (bands at 1 k-point) on 4 vCPUs (Intel Xeon).", "r²SCAN single point, 2 runs (2 atoms): 2 s (5×5×5 k-mesh) and 6 s (8×8×8 k-mesh) on 4 vCPUs (Intel Xeon).", "r²SCAN single point with band energies, 3 runs (2 atoms, 5×5×5 k-mesh): from 2 s (bands at 2 k-points) to 3 s (bands at 47 k-points) on 4 vCPUs (Intel Xeon), summing to 7 s.", "r²SCAN+SOC single point with band energies (2 atoms, 5×5×5 k-mesh, with a search for the band edges over many further k-points): 10 s on 4 vCPUs (Intel Xeon).", "Together these used 75 vCPU-minutes."]}}